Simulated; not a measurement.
{"formula": "HfTiN2", "space_group": "P6_3/mmc", "property": "optical response and colour of a metal", "method": {"name": "r²SCAN", "program": "dft", "known_error": "In our tests on 21 metals, its reflectance near 633 nm missed the measured one by 4 percentage points in the median, but by 19 to 28 in copper, TiN and AuAl₂, and in an earlier test by 38 in VN."}, "notes": ["The spectrum is that of independent particles, without local fields or spin–orbit coupling. The free electrons' damping isn't calculated, but taken as 0.1 eV. The transitions between bands are smeared by 0.1 eV, and their lifetimes, which would smooth peaks and dips, are left out.", "A reflectance is a flat surface's at normal incidence, and the colour is that of its mirror reflection in daylight. They and ε are means over polarisations. The film is free-standing and has that mean ε, and the sunlight is AM1.5G. The sphere is far smaller than the wavelength, and a value for a range is a mean over photon energy."], "caution": "Some of these results are doubtful; see the notes after them.", "values": {"unscreened_plasma_energy_of_free_electrons_eV": null, "polarisation_of_plasmon_and_onset": "none, as they are those of the mean ε", "lowest_plasmon_eV": null, "interband_onset_eV": null, "reflectance_percent": {"450 nm": 53, "550 nm": 64, "633 nm": 68, "650 nm": 68}, "permittivity_at_633_nm": {"ε1": -11, "ε2": 31}, "interband_ε2": {"0.5 eV": 9.3, "0.75 eV": 19, "1 eV": 29, "1.25 eV": 37, "1.5 eV": 38, "2 eV": 28, "3 eV": 5.7, "5 eV": 8.7}, "plasmonic_quality_−ε1/ε2_at_633_nm": 0.35, "colour_CIELAB": {"L*": 84, "a*": -1, "b*": 10, "C*": 10}, "sunlight_absorbed_by_an_opaque_piece_percent": 41, "daylight_through_a_10_nm_film_percent": 22, "width_of_hyperbolic_range_eV": 0.0, "absorption_of_a_small_sphere_in_water_um2_per_um3": {"400 to 700 nm": 22, "700 to 1350 nm": 2.3}, "mean_interband_ε2_from_800_to_2500_nm": 28}, "structure": {"cell": {"a": 3.094, "c": 10.312}, "sites": [["Hf", "2a", 0, 0, 0], ["Ti", "2c", "1/3", "2/3", 0.25], ["N", "4f", "1/3", "2/3", 0.6231]], "relaxed_in": "r²SCAN", "starting_structure": "a calculated one from the Alexandria database"}, "ground_state": {"method": "r²SCAN", "program": "dft", "energy_above_hull_meV_per_atom": 51, "magnetic_order": "none"}, "notes_on_the_results": {"notes": ["In this method it is a semimetal, whose few free carriers depend on how the Fermi level is smeared. Their plasma energy comes out about 0.8 eV (0.7 across c and 0.9 along c), which is too rough to count as a value, and the plasmon gets none either.", "Up to 8 eV, the mean ε₂ of the transitions between bands has local peaks of 48 at 1.7 eV and 9.1 at 6.4 eV. It is already over 1 at 0.3 eV, the lowest energy that is looked at, so no onset is given.", "Between 0.5 and 5 eV, a small sphere of it in water absorbs with its most prominent peak at 3.09 eV, where its cross-section for each volume is 48 μm² per μm³ and ε is −3.0 + 5.6i for the polarisation that absorbs most. The sphere's plasmon needs ε₁ near −3.5 and a small ε₂.", "From 3.00 eV to 3.36 eV, ε₁ is negative for one polarisation and positive for another, and that is the widest of several such stretches. But to count as hyperbolic it has to be larger in size than ε₂ in both, and no such range is 0.05 eV wide. Within that stretch it comes nearest at 3.09 eV, where ε is −3.0 + 5.6i across c and 1.8 + 3.3i along c.", "The remaining notes are on the crystal's structure and ground state.", "Another structure of this formula, one from Alexandria in space group I4_1/amd, lies 12 meV per atom below the crystal.", "The ground state's bands, in r²SCAN, touch or overlap only slightly, and that functional can close a real gap."]}, "run_times": {"this_property": ["r²SCAN single point with independent-particle optics (8 atoms, 980 k-points, 49 empty bands): 21 min on 4 vCPUs (AMD EPYC)."]}}